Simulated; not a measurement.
{"series": "Fe through openings in monolayer GaS", "what_changes": "the opening", "about": "These values are gathered from the members' own records, and the series may have further members that aren't given here. A pair of members is compared in the methods that have both. The methods disagree on it if two put it in opposite orders, each by more than any stated margin, and it's otherwise too close to tell if one is within that margin. Signs are counted likewise. A percentage is null where the mean size is within the margin. Agreement between methods doesn't show that they're right.", "quantities": [{"quantity": "the barrier for one neutral atom to pass through, from where it lands on the upper face (0 where it falls into the opening; a low one can hide a deep trap, as it leaves out the energy to get away), in eV", "methods_and_checks": ["Plane-wave PAW DFT in our DFT code, on a neutral, free-standing sheet. r²SCAN+rVV10 (in TaS₂ and NbS₂, rev-vdW-DF2) relaxed the minima and paths, which the learned potential PET-MAD-S 1.6 proposed, and the other functionals are single points at its structures. The barriers are unchecked, as we found no measured one for a metal's passage through a known opening. Against related measurements, mostly on supported sheets or bulk crystals, r²SCAN+rVV10 missed two of our marks. Taking a top under the free atom's energy plus 0.3 eV as passable, it gave 4 of 5 reported outcomes (3 of them inferred with DFT's help), but not the only one that was blocked, Au at bilayer silica. For K on graphene it gave a binding 46% (0.46 eV) stronger, and a height just over 7% lower, than those on graphite, against marks of 25% and 7%. It met our marks on 6 bond lengths in graphene's holes (1.2% off on average; 4 are EXAFS fits of N-doped carbon powders) and on adatoms' sites and magnetism (5 of 6 right, but not Co's site). The search can miss a lower path or minimum. A second one, with other random starts and twice the effort, moved 5 of 58 random cases' barriers by over 0.1 eV: one down by 0.4 eV (53%), and four up by 8 to 14%. Another learned potential led DFT to a barrier over 0.1 eV lower in 2 of 27 (by 4 to 5%), and to such a deeper minimum in 1 of 28 (by 7% of its binding). Cells about twice as large moved 10 barriers by 0.05 eV on average (1.5% of their mean, but 45% of the smallest), and their binding energies by up to 7%, though the cases that depend most on the k-mesh weren't among them. In 4 cases VASP, on the same structures, differed by up to 0.02 eV in the barrier (at most 8%) and up to 0.13 eV in the binding energy (29% of that one)."], "members": [{"member": "no defect", "note": "From above the atom can stop at a height of 3.9 Å, but a way that never rises more than 0.1 eV above that leads on to a minimum that is 1.11 eV lower, in r²SCAN+rVV10 on the coarser k-mesh, if the spin changes freely. So that minimum is taken as the landing. A trap lies on the path, out of which the atom has to climb about 1.7 eV in r²SCAN+rVV10, more than the barrier from above.", "r²SCAN+rVV10": 0.9, "HSE06+rVV10": 0.8, "rev-vdW-DF2": 0.89, "RPBE": 0.98}, {"member": "one S vacancy in the upper face", "note": "A trap lies on the path, out of which the atom has to climb about 3.0 eV in r²SCAN+rVV10, more than the barrier from above. On the way from below the atom meets a trap, out of which it has to climb about 2.2 eV in r²SCAN+rVV10, more than the barrier from that side.", "r²SCAN+rVV10": 1.65, "HSE06+rVV10": 1.69, "rev-vdW-DF2": 1.31, "RPBE": 1.44}], "agreement": {"margin": 0.1, "all methods": {"on_each_member's_sign": {"agree": 2, "disagree": 0}, "on_each_pair's_order": {"agree": 1, "disagree": 0}}, "HSE06+rVV10 against r²SCAN+rVV10": {"on_each_member's_sign": {"agree": 2, "disagree": 0}, "on_each_pair's_order": {"agree": 1, "disagree": 0}, "mean_difference": -0.03, "mean_absolute_difference_as_percent_of_the_mean_size": 5.5, "mean_absolute_difference_in_changes_between_members_as_percent_of_their_mean_size": 18.7}, "rev-vdW-DF2 against r²SCAN+rVV10": {"on_each_member's_sign": {"agree": 2, "disagree": 0}, "on_each_pair's_order": {"agree": 1, "disagree": 0}, "mean_difference": -0.175, "mean_absolute_difference_as_percent_of_the_mean_size": 13.7, "mean_absolute_difference_in_changes_between_members_as_percent_of_their_mean_size": 44.0}, "RPBE against r²SCAN+rVV10": {"on_each_member's_sign": {"agree": 2, "disagree": 0}, "on_each_pair's_order": {"agree": 1, "disagree": 0}, "mean_difference": -0.065, "mean_absolute_difference_as_percent_of_the_mean_size": 11.4, "mean_absolute_difference_in_changes_between_members_as_percent_of_their_mean_size": 38.7}}}, {"quantity": "the atom's binding energy in the deepest minimum that was found at the opening with the sheet's atoms in their places, from the free atom (positive where it binds), in eV", "methods_and_checks": ["Plane-wave PAW DFT in our DFT code, on a neutral, free-standing sheet. r²SCAN+rVV10 (in TaS₂ and NbS₂, rev-vdW-DF2) relaxed the minima and paths, which the learned potential PET-MAD-S 1.6 proposed, and the other functionals are single points at its structures. The barriers are unchecked, as we found no measured one for a metal's passage through a known opening. Against related measurements, mostly on supported sheets or bulk crystals, r²SCAN+rVV10 missed two of our marks. Taking a top under the free atom's energy plus 0.3 eV as passable, it gave 4 of 5 reported outcomes (3 of them inferred with DFT's help), but not the only one that was blocked, Au at bilayer silica. For K on graphene it gave a binding 46% (0.46 eV) stronger, and a height just over 7% lower, than those on graphite, against marks of 25% and 7%. It met our marks on 6 bond lengths in graphene's holes (1.2% off on average; 4 are EXAFS fits of N-doped carbon powders) and on adatoms' sites and magnetism (5 of 6 right, but not Co's site). The search can miss a lower path or minimum. A second one, with other random starts and twice the effort, moved 5 of 58 random cases' barriers by over 0.1 eV: one down by 0.4 eV (53%), and four up by 8 to 14%. Another learned potential led DFT to a barrier over 0.1 eV lower in 2 of 27 (by 4 to 5%), and to such a deeper minimum in 1 of 28 (by 7% of its binding). Cells about twice as large moved 10 barriers by 0.05 eV on average (1.5% of their mean, but 45% of the smallest), and their binding energies by up to 7%, though the cases that depend most on the k-mesh weren't among them. In 4 cases VASP, on the same structures, differed by up to 0.02 eV in the barrier (at most 8%) and up to 0.13 eV in the binding energy (29% of that one)."], "members": [{"member": "no defect", "r²SCAN+rVV10": 2.74, "HSE06+rVV10": 1.76, "rev-vdW-DF2": 2.97, "RPBE": 2.29}, {"member": "one S vacancy in the upper face", "r²SCAN+rVV10": 4.38, "HSE06+rVV10": 3.33, "rev-vdW-DF2": 4.45, "RPBE": 3.71}], "agreement": {"margin": 0.1, "all methods": {"on_each_member's_sign": {"agree": 2, "disagree": 0}, "on_each_pair's_order": {"agree": 1, "disagree": 0}}, "HSE06+rVV10 against r²SCAN+rVV10": {"on_each_member's_sign": {"agree": 2, "disagree": 0}, "on_each_pair's_order": {"agree": 1, "disagree": 0}, "mean_difference": -1.02, "mean_absolute_difference_as_percent_of_the_mean_size": 28.5, "mean_absolute_difference_in_changes_between_members_as_percent_of_their_mean_size": 4.3}, "rev-vdW-DF2 against r²SCAN+rVV10": {"on_each_member's_sign": {"agree": 2, "disagree": 0}, "on_each_pair's_order": {"agree": 1, "disagree": 0}, "mean_difference": 0.15, "mean_absolute_difference_as_percent_of_the_mean_size": 4.2, "mean_absolute_difference_in_changes_between_members_as_percent_of_their_mean_size": 9.8}, "RPBE against r²SCAN+rVV10": {"on_each_member's_sign": {"agree": 2, "disagree": 0}, "on_each_pair's_order": {"agree": 1, "disagree": 0}, "mean_difference": -0.56, "mean_absolute_difference_as_percent_of_the_mean_size": 15.7, "mean_absolute_difference_in_changes_between_members_as_percent_of_their_mean_size": 13.4}}}]}